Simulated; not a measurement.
{"formula": "BaPt2Zn2", "space_group": "I4/mmm", "property": "orbital make-up of the electronic states", "method": {"name": "r²SCAN, with Löwdin's projections of the states", "program": "our DFT code", "known_error": "In our tests on 61 crystals, our DFT code and VASP agreed within 0.05 eV on a centre and 1 point on a share nine times in ten, but another choice of orbitals often changes a share by 10 to 60% of itself, and typically moves a centre by 0.1 eV, or by 0.3 for an early metal's d and 0.7 for a metal's p."}, "notes": ["Our DFT code projects the states on free atoms' orbitals, made orthogonal by Löwdin's method, and our own script averages over energy, so counts and shares are approximate.", "A shell's centre is the mean energy of the middle 80% of its filled states, over all its element's atoms, and its marks are the means around their 10% and 90% points. Its count includes its share of the bonds, so a formally empty shell has one too.", "In our tests against measurement (in arXiv:1505.05245 and arXiv:2007.11150), r²SCAN put the d states of Zn and Cd 1.6 to 3.2 eV too high.", "Energies are from the Fermi level, and states are counted down to −12 eV, or −17 for Ba 5p and Zn 3d. A shell may have gaps between its marks, so its centre is a mean and needn't be a level. Weight in a distant band can pull a mark far out, and the centre too.", "Densities of states are of both spins, and are converged to about 5%, except beside narrow peaks and in dips. Those at the Fermi level are averaged over about 0.1 eV, so beside a steep edge they take in its tail.", "The empty d shell of Ba is projected on for the shares, and not for the counts.", "The d shell of Ba is wide enough to take in part of the neighbours' states, so its weight at the Fermi level can be too high.", "These states are calculated without spin–orbit coupling, which would split Ba 5p and Pt 5d."], "caution": "Some of these results are doubtful; see the notes after them.", "values": {"filled_shells": {"Ba 5p": {"electrons_per_atom": 6.0, "centre_eV": -13.3, "lower_mark_eV": -13.5, "upper_mark_eV": -12.5}, "Pt 5d": {"electrons_per_atom": 9.4, "centre_eV": -3.0, "lower_mark_eV": -4.6, "upper_mark_eV": -1.8}, "Zn 3d": {"electrons_per_atom": 10.0, "centre_eV": -7.26, "lower_mark_eV": -7.5, "upper_mark_eV": -6.8}}, "states_at_the_fermi_level_per_eV_per_atom": 0.34, "mean_states_per_eV_per_atom_in_ranges_from_the_fermi_level": {"−1.5 to 0 eV": 0.33, "−0.3 to 0 eV": 0.33, "0 to 0.3 eV": 0.35, "0 to 1.5 eV": 0.48}, "shares_at_the_fermi_level_percent": {"Pt 5d": 29, "Ba 5d": 22, "Zn 3d": 1, "the rest": 48}, "states_at_the_fermi_level_per_eV_per_atom_of_its_element": {"Ba 5d": 0.37, "Pt 5d": 0.24, "Zn 3d": 0.007}}, "structure": {"cell": {"a": 4.357, "c": 11.008}, "sites": [["Ba", "2a", 0, 0, 0], ["Pt", "4e", 0, 0, 0.3763], ["Zn", "4d", 0, 0.5, 0.25]], "relaxed_in": "r²SCAN", "starting_structure": "a calculated one from the Open Quantum Materials Database"}, "ground_state": {"method": "r²SCAN", "program": "our DFT code", "energy_above_hull_meV_per_atom": 27, "magnetic_order": "none"}, "notes_on_the_results": {"notes": ["Within 1.5 eV of the Fermi level the density of states, per eV and atom and averaged over about 0.1 eV, is highest (0.67) at +1.30 eV. Within 1.5 eV of the Fermi level it is lowest (0.26) at the lower end of that range.", "The rest of the states lies in shells that aren't named, such as most elements' outer s, or in no orbital, as between the atoms. At the Fermi level it is so large that the named shells are a poor description. Most metals' empty p shells aren't projected on, so their neighbours' counts and shares take in part of that weight."]}, "run_times": {"this_property": ["Our DFT code, r²SCAN single point with density of states, 2 runs (5 atoms, 9×9×9 k-mesh, 16×16×16 k-mesh for the density of states): 35 s each on 4 vCPUs (AMD EPYC).", "Of these, the runs added for the analysis of the shells (methods run: r²SCAN) used 2.3 vCPU-minutes.", "Of these, the runs added for the analysis of the Fermi level (methods run: r²SCAN) used 2.3 vCPU-minutes.", "A calculation may also rest on runs that weren't added for it."]}}